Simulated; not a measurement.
{"formula": "C12H10Cl2HgN2O4", "space_group": "P-1", "property": "infrared spectrum", "method": {"name": "r²SCAN+rVV10, from the harmonic vibrations at Γ and the Born charges, with the response to a field in r²SCAN", "program": "dft", "known_error": "In our tests of r²SCAN on 200 measured infrared and Raman lines of 41 crystals, half of the frequencies were within 1.6% and nine in ten within 7%, soft ones worst, but no intensity was compared with a measurement."}, "notes": ["By symmetry, the optical modes are 45Ag, seen in Raman spectra alone; and 45Au, seen in infrared spectra alone.", "Only a few kinds of bond are examined in naming a mode's motion, so it may also stretch others.", "The lines are at their harmonic, transverse frequencies. Stability away from Γ wasn't calculated. Intensities are areas, averaged over directions and for a mole of the formula as it's written. A relative one has the largest as 100, and is null where symmetry forbids the line. Only the main shares of the kinetic energy are given.", "The values leave out spin–orbit coupling.", "The remaining notes are on the crystal's structure and ground state.", "The gap in r²SCAN+rVV10 is typically 20 to 30% too narrow, by our tests."], "caution": "Some of these results are doubtful; see the notes after them.", "structure": {"cell": {"a": 3.726, "b": 6.483, "c": 14.311, "alpha": 98.81, "beta": 96.02, "gamma": 96.58}, "sites": [["N", "2i", 0.063, 0.22, 0.1547], ["H", "2i", 0.0647, 0.5219, 0.4089], ["H", "2i", 0.1355, 0.5282, 0.8958], ["H", "2i", 0.1411, 0.3217, 0.7345], ["H", "2i", 0.2606, -0.0189, 0.2154], ["H", "2i", 0.388, 0.1484, 0.536], ["Hg", "1a", 0, 0, 0], ["C", "2i", 0.0641, 0.4381, 0.3373], ["C", "2i", 0.0455, 0.5891, 0.8322], ["C", "2i", 0.0484, 0.475, 0.7417], ["C", "2i", 0.1728, 0.1354, 0.2299], ["C", "2i", 0.1786, 0.2391, 0.3228], ["C", "2i", 0.3113, 0.1338, 0.4012], ["O", "2i", 0.2777, 0.2293, 0.4871], ["O", "2i", 0.4463, 0.9683, 0.386], ["Cl", "2i", 0.4667, 0.7672, 0.0681]], "relaxed_in": "r²SCAN+rVV10", "starting_structure": "a measured one from the Crystallography Open Database"}, "values": {"infrared_active_lines": 45, "strongest_line_cm-1": 2868, "its_intensity_km_per_mol": 10790, "total_intensity_km_per_mol": 18108, "highest_polar_longitudinal_frequency_cm-1": 3193, "lines": [{"frequency_cm-1": 22, "symmetry": "Au", "relative_intensity": 0, "raman_active": false, "kinetic_energy": "O 34%, Hg 32%, C 26%"}, {"frequency_cm-1": 47, "symmetry": "Ag", "relative_intensity": null, "raman_active": true, "kinetic_energy": "C 63%", "motion": "shifts C₆H₅O₂N groups"}, {"frequency_cm-1": 53, "symmetry": "Au", "relative_intensity": 0, "raman_active": false, "kinetic_energy": "Hg 36%, C 31%, O 25%"}, {"frequency_cm-1": 70, "symmetry": "Ag", "relative_intensity": null, "raman_active": true, "kinetic_energy": "Cl 39%, C 37%"}, {"frequency_cm-1": 75, "symmetry": "Au", "relative_intensity": 0, "raman_active": false, "kinetic_energy": "C 35%, Hg 19%, O 17%", "motion": "turns C₆H₅O₂N groups"}, {"frequency_cm-1": 89, "symmetry": "Ag", "relative_intensity": null, "raman_active": true, "kinetic_energy": "O 61%, C 16%, Cl 15%"}, {"frequency_cm-1": 92, "symmetry": "Ag", "relative_intensity": null, "raman_active": true, "kinetic_energy": "O 39%, Cl 38%, C 17%"}, {"frequency_cm-1": 103, "symmetry": "Au", "relative_intensity": 0, "raman_active": false, "kinetic_energy": "O 65%, Hg 17%"}, {"frequency_cm-1": 107, "symmetry": "Au", "relative_intensity": 0, "raman_active": false, "kinetic_energy": "Hg 32%, O 31%, Cl 18%"}, {"frequency_cm-1": 109, "symmetry": "Ag", "relative_intensity": null, "raman_active": true, "kinetic_energy": "Cl 38%, C 29%, O 24%"}, {"frequency_cm-1": 114, "symmetry": "Ag", "relative_intensity": null, "raman_active": true, "kinetic_energy": "Cl 51%, C 27%, O 17%"}, {"frequency_cm-1": 118, "symmetry": "Au", "relative_intensity": 0, "raman_active": false, "kinetic_energy": "Cl 47%, C 19%, O 19%"}, {"frequency_cm-1": 123, "symmetry": "Au", "relative_intensity": 0, "raman_active": false, "kinetic_energy": "C 38%, O 22%, Cl 16%"}, {"frequency_cm-1": 132, "symmetry": "Ag", "relative_intensity": null, "raman_active": true, "kinetic_energy": "C 51%, N 29%"}, {"frequency_cm-1": 136, "symmetry": "Ag", "relative_intensity": null, "raman_active": true, "kinetic_energy": "C 46%, O 33%"}, {"frequency_cm-1": 154, "symmetry": "Au", "relative_intensity": 0, "raman_active": false, "kinetic_energy": "C 45%, Cl 19%"}, {"frequency_cm-1": 157, "symmetry": "Ag", "relative_intensity": null, "raman_active": true, "kinetic_energy": "C 48%, O 26%, N 19%", "motion": "shifts C₆H₅O₂N groups"}, {"frequency_cm-1": 159, "symmetry": "Au", "relative_intensity": 0, "raman_active": false, "kinetic_energy": "Cl 55%, C 20%", "motion": "stretches Hg–Cl"}, {"frequency_cm-1": 200, "symmetry": "Au", "relative_intensity": 0, "raman_active": false, "kinetic_energy": "Cl 49%, C 29%", "motion": "stretches Hg–Cl"}, {"frequency_cm-1": 202, "symmetry": "Au", "relative_intensity": 0, "raman_active": false, "kinetic_energy": "C 45%, Cl 32%"}, {"frequency_cm-1": 204, "symmetry": "Ag", "relative_intensity": null, "raman_active": true, "kinetic_energy": "C 55%, O 19%", "motion": "bends C₆H₅O₂N groups"}, {"frequency_cm-1": 214, "symmetry": "Ag", "relative_intensity": null, "raman_active": true, "kinetic_energy": "Cl 72%, C 19%", "motion": "stretches Hg–Cl"}, {"frequency_cm-1": 269, "symmetry": "Ag", "relative_intensity": null, "raman_active": true, "kinetic_energy": "O 59%, C 28%", "motion": "bends C₆H₅O₂N groups"}, {"frequency_cm-1": 318, "symmetry": "Au", "relative_intensity": 0, "raman_active": false, "kinetic_energy": "C 42%, O 42%", "motion": "bends C₆H₅O₂N groups"}, {"frequency_cm-1": 390, "symmetry": "Au", "relative_intensity": 0, "raman_active": false, "kinetic_energy": "C 65%, H 28%", "motion": "bends C₆H₅O₂N groups"}, {"frequency_cm-1": 390, "symmetry": "Ag", "relative_intensity": null, "raman_active": true, "kinetic_energy": "C 65%, H 28%", "motion": "bends C₆H₅O₂N groups"}, {"frequency_cm-1": 397, "symmetry": "Au", "relative_intensity": 0, "raman_active": false, "kinetic_energy": "O 45%, C 40%", "motion": "bends C₆H₅O₂N groups"}, {"frequency_cm-1": 433, "symmetry": "Au", "relative_intensity": 0, "raman_active": false, "kinetic_energy": "C 54%, N 28%", "motion": "bends C₆H₅O₂N groups"}, {"frequency_cm-1": 435, "symmetry": "Ag", "relative_intensity": null, "raman_active": true, "kinetic_energy": "C 52%, N 26%", "motion": "bends C₆H₅O₂N groups"}, {"frequency_cm-1": 440, "symmetry": "Ag", "relative_intensity": null, "raman_active": true, "kinetic_energy": "O 47%, C 37%", "motion": "bends C₆H₅O₂N groups"}, {"frequency_cm-1": 526, "symmetry": "Ag", "relative_intensity": null, "raman_active": true, "kinetic_energy": "O 52%, C 40%", "motion": "bends C₆H₅O₂N groups"}, {"frequency_cm-1": 566, "symmetry": "Au", "relative_intensity": 3, "raman_active": false, "kinetic_energy": "O 62%, C 30%", "motion": "bends C₆H₅O₂N groups"}, {"frequency_cm-1": 648, "symmetry": "Ag", "relative_intensity": null, "raman_active": true, "kinetic_energy": "C 62%, N 30%", "motion": "bends C₆H₅O₂N groups"}, {"frequency_cm-1": 650, "symmetry": "Au", "relative_intensity": 0, "raman_active": false, "kinetic_energy": "C 64%, N 29%", "motion": "bends C₆H₅O₂N groups"}, {"frequency_cm-1": 684, "symmetry": "Ag", "relative_intensity": null, "raman_active": true, "kinetic_energy": "C 50%, O 38%", "motion": "bends C₆H₅O₂N groups"}, {"frequency_cm-1": 704, "symmetry": "Au", "relative_intensity": 0, "raman_active": false, "kinetic_energy": "C 55%, O 32%", "motion": "bends C₆H₅O₂N groups"}, {"frequency_cm-1": 708, "symmetry": "Au", "relative_intensity": 1, "raman_active": false, "kinetic_energy": "C 46%, H 37%, N 16%", "motion": "bends C₆H₅O₂N groups"}, {"frequency_cm-1": 709, "symmetry": "Ag", "relative_intensity": null, "raman_active": true, "kinetic_energy": "C 46%, H 38%, N 16%", "motion": "bends C₆H₅O₂N groups"}, {"frequency_cm-1": 752, "symmetry": "Ag", "relative_intensity": null, "raman_active": true, "kinetic_energy": "C 65%, H 24%", "motion": "bends C₆H₅O₂N groups"}, {"frequency_cm-1": 754, "symmetry": "Au", "relative_intensity": 1, "raman_active": false, "kinetic_energy": "C 65%, H 25%", "motion": "bends C₆H₅O₂N groups"}, {"frequency_cm-1": 823, "symmetry": "Ag", "relative_intensity": null, "raman_active": true, "kinetic_energy": "C 47%, O 30%"}, {"frequency_cm-1": 835, "symmetry": "Au", "relative_intensity": 0, "raman_active": false, "kinetic_energy": "O 41%, C 39%"}, {"frequency_cm-1": 852, "symmetry": "Ag", "relative_intensity": null, "raman_active": true, "kinetic_energy": "H 48%, C 48%", "motion": "bends C₆H₅O₂N groups"}, {"frequency_cm-1": 852, "symmetry": "Au", "relative_intensity": 0, "raman_active": false, "kinetic_energy": "C 48%, H 47%", "motion": "bends C₆H₅O₂N groups"}, {"frequency_cm-1": 979, "symmetry": "Au", "relative_intensity": 0, "raman_active": false, "kinetic_energy": "H 73%, C 26%", "motion": "bends C₆H₅O₂N groups"}, {"frequency_cm-1": 979, "symmetry": "Ag", "relative_intensity": null, "raman_active": true, "kinetic_energy": "H 73%, C 26%", "motion": "bends C₆H₅O₂N groups"}, {"frequency_cm-1": 1001, "symmetry": "Au", "relative_intensity": 0, "raman_active": false, "kinetic_energy": "H 71%, C 29%", "motion": "bends C₆H₅O₂N groups"}, {"frequency_cm-1": 1003, "symmetry": "Ag", "relative_intensity": null, "raman_active": true, "kinetic_energy": "H 69%, C 30%", "motion": "bends C₆H₅O₂N groups"}, {"frequency_cm-1": 1018, "symmetry": "Au", "relative_intensity": 1, "raman_active": false, "kinetic_energy": "H 78%, C 20%", "motion": "bends C₆H₅O₂N groups"}, {"frequency_cm-1": 1019, "symmetry": "Ag", "relative_intensity": null, "raman_active": true, "kinetic_energy": "H 84%", "motion": "bends C₆H₅O₂N groups"}, {"frequency_cm-1": 1027, "symmetry": "Ag", "relative_intensity": null, "raman_active": true, "kinetic_energy": "H 78%, C 20%", "motion": "bends C₆H₅O₂N groups"}, {"frequency_cm-1": 1029, "symmetry": "Au", "relative_intensity": 2, "raman_active": false, "kinetic_energy": "H 77%, C 19%", "motion": "bends C₆H₅O₂N groups"}, {"frequency_cm-1": 1044, "symmetry": "Au", "relative_intensity": 0, "raman_active": false, "kinetic_energy": "C 74%, H 20%", "motion": "bends C₆H₅O₂N groups"}, {"frequency_cm-1": 1045, "symmetry": "Ag", "relative_intensity": null, "raman_active": true, "kinetic_energy": "C 77%, H 15%", "motion": "bends C₆H₅O₂N groups"}, {"frequency_cm-1": 1065, "symmetry": "Au", "relative_intensity": 0, "raman_active": false, "kinetic_energy": "C 46%, H 34%, N 19%"}, {"frequency_cm-1": 1065, "symmetry": "Ag", "relative_intensity": null, "raman_active": true, "kinetic_energy": "C 47%, H 34%, N 18%"}, {"frequency_cm-1": 1131, "symmetry": "Au", "relative_intensity": 1, "raman_active": false, "kinetic_energy": "H 64%, C 28%", "motion": "bends C₆H₅O₂N groups"}, {"frequency_cm-1": 1134, "symmetry": "Ag", "relative_intensity": null, "raman_active": true, "kinetic_energy": "H 67%, C 27%", "motion": "bends C₆H₅O₂N groups"}, {"frequency_cm-1": 1168, "symmetry": "Au", "relative_intensity": 0, "raman_active": false, "kinetic_energy": "C 50%, H 28%, O 18%"}, {"frequency_cm-1": 1170, "symmetry": "Ag", "relative_intensity": null, "raman_active": true, "kinetic_energy": "C 48%, H 26%, O 22%"}, {"frequency_cm-1": 1218, "symmetry": "Ag", "relative_intensity": null, "raman_active": true, "kinetic_energy": "H 69%, C 30%", "motion": "bends C₆H₅O₂N groups"}, {"frequency_cm-1": 1219, "symmetry": "Au", "relative_intensity": 1, "raman_active": false, "kinetic_energy": "H 69%, C 30%", "motion": "bends C₆H₅O₂N groups"}, {"frequency_cm-1": 1322, "symmetry": "Ag", "relative_intensity": null, "raman_active": true, "kinetic_energy": "C 52%, H 26%, O 17%"}, {"frequency_cm-1": 1331, "symmetry": "Au", "relative_intensity": 0, "raman_active": false, "kinetic_energy": "C 59%, N 24%, H 17%"}, {"frequency_cm-1": 1332, "symmetry": "Ag", "relative_intensity": null, "raman_active": true, "kinetic_energy": "C 55%, H 23%, N 21%"}, {"frequency_cm-1": 1348, "symmetry": "Au", "relative_intensity": 6, "raman_active": false, "kinetic_energy": "H 47%, C 40%"}, {"frequency_cm-1": 1357, "symmetry": "Au", "relative_intensity": 14, "raman_active": false, "kinetic_energy": "H 48%, C 39%", "motion": "bends C₆H₅O₂N groups"}, {"frequency_cm-1": 1358, "symmetry": "Ag", "relative_intensity": null, "raman_active": true, "kinetic_energy": "H 59%, C 36%", "motion": "bends C₆H₅O₂N groups"}, {"frequency_cm-1": 1455, "symmetry": "Au", "relative_intensity": 1, "raman_active": false, "kinetic_energy": "H 45%, C 37%"}, {"frequency_cm-1": 1456, "symmetry": "Ag", "relative_intensity": null, "raman_active": true, "kinetic_energy": "C 40%, H 38%, N 17%"}, {"frequency_cm-1": 1481, "symmetry": "Au", "relative_intensity": 3, "raman_active": false, "kinetic_energy": "H 53%, C 40%", "motion": "bends C₆H₅O₂N groups"}, {"frequency_cm-1": 1494, "symmetry": "Ag", "relative_intensity": null, "raman_active": true, "kinetic_energy": "C 44%, H 38%, O 17%"}, {"frequency_cm-1": 1497, "symmetry": "Ag", "relative_intensity": null, "raman_active": true, "kinetic_energy": "C 55%, H 37%"}, {"frequency_cm-1": 1503, "symmetry": "Au", "relative_intensity": 0, "raman_active": false, "kinetic_energy": "C 57%, H 34%"}, {"frequency_cm-1": 1599, "symmetry": "Au", "relative_intensity": 0, "raman_active": false, "kinetic_energy": "C 78%", "motion": "stretches C–C"}, {"frequency_cm-1": 1600, "symmetry": "Ag", "relative_intensity": null, "raman_active": true, "kinetic_energy": "C 77%", "motion": "stretches C–C"}, {"frequency_cm-1": 1624, "symmetry": "Au", "relative_intensity": 5, "raman_active": false, "kinetic_energy": "C 81%", "motion": "stretches C–C antisymmetrically"}, {"frequency_cm-1": 1630, "symmetry": "Ag", "relative_intensity": null, "raman_active": true, "kinetic_energy": "C 83%", "motion": "stretches C–C antisymmetrically"}, {"frequency_cm-1": 1654, "symmetry": "Ag", "relative_intensity": null, "raman_active": true, "kinetic_energy": "C 56%, H 29%"}, {"frequency_cm-1": 1683, "symmetry": "Au", "relative_intensity": 17, "raman_active": false, "kinetic_energy": "C 67%, O 27%", "motion": "stretches C–O"}, {"frequency_cm-1": 2733, "symmetry": "Ag", "relative_intensity": null, "raman_active": true, "kinetic_energy": "H 91%", "motion": "stretches O–H"}, {"frequency_cm-1": 2868, "symmetry": "Au", "relative_intensity": 100, "raman_active": false, "kinetic_energy": "H 93%", "motion": "stretches O–H"}, {"frequency_cm-1": 3163, "symmetry": "Au", "relative_intensity": 0, "raman_active": false, "kinetic_energy": "H 92%", "motion": "stretches C–H"}, {"frequency_cm-1": 3164, "symmetry": "Ag", "relative_intensity": null, "raman_active": true, "kinetic_energy": "H 92%", "motion": "stretches C–H"}, {"frequency_cm-1": 3178, "symmetry": "Ag", "relative_intensity": null, "raman_active": true, "kinetic_energy": "H 92%", "motion": "stretches C–H"}, {"frequency_cm-1": 3179, "symmetry": "Au", "relative_intensity": 0, "raman_active": false, "kinetic_energy": "H 92%", "motion": "stretches C–H"}, {"frequency_cm-1": 3186, "symmetry": "Ag", "relative_intensity": null, "raman_active": true, "kinetic_energy": "H 92%", "motion": "stretches C–H"}, {"frequency_cm-1": 3186, "symmetry": "Au", "relative_intensity": 0, "raman_active": false, "kinetic_energy": "H 92%", "motion": "stretches C–H"}, {"frequency_cm-1": 3192, "symmetry": "Ag", "relative_intensity": null, "raman_active": true, "kinetic_energy": "H 91%", "motion": "stretches C–H"}, {"frequency_cm-1": 3193, "symmetry": "Au", "relative_intensity": 0, "raman_active": false, "kinetic_energy": "H 91%", "motion": "stretches C–H"}]}, "ground_state": {"method": "r²SCAN+rVV10", "program": "dft", "energy_above_hull_meV_per_atom": 214, "magnetic_order": "none"}, "notes_on_the_results": {"notes": ["The Born charges, as means over directions and each element's atoms, are −0.74 for N, 0.34 for H, 2.55 for Hg, 0.32 for C, −1.46 for O and −1.26 for Cl. A line's dipole needn't follow from the mean Born charges, since their principal values run from 0.00 to 2.34 for H, from −1.19 to 3.41 for C, from −2.85 to −0.41 for O and from −1.56 to −0.82 for Cl.", "The lowest vibration at Γ, at 22 cm⁻¹, is too near zero to tell whether the crystal would distort.", "A proton lies in a short hydrogen bond, which harmonic vibrations describe poorly.", "The remaining notes are on the crystal's structure and ground state.", "Its volume ends 7% smaller than in the measured structure from which it began. The calculation leaves out thermal and zero-point expansion."]}, "run_times": {"this_property": ["r²SCAN+rVV10 finite-difference Γ-point phonons with their ground state (31 atoms, 48 k-points): 6.5 min on 16 vCPUs (AMD EPYC).", "r²SCAN DFPT permittivity and Born charges with their ground state (31 atoms, 48 k-points, further k-points of its own for the field's response): 16 s on 16 vCPUs (AMD EPYC).", "Together these used 1.8 vCPU-hours."]}}